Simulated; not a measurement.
{"formula": "FeOBr", "space_group": "Pmmn", "property": "one free layer's structure and bands, and the energy to peel it off the crystal", "method": {"name": "r²SCAN+U+rVV10 (U = 2.5 eV on Fe), with HSE06 for the gap that is marked so", "program": "dft", "known_error": "Layers with moments or a Hubbard U are all but untested against measurement, and in our tests of r²SCAN+rVV10 on others its exfoliation energies lay within the wide scatter of measurements for three crystals and 35% under the one measurement for a fourth, the gaps of 11 monolayers were on average a fifth narrower than tunnelling spectra give on a substrate (which itself narrows them), and the ionisation energies of three dichalcogenides were within 0.15 eV of the usual values on a substrate, so that with the narrow gaps their affinities came out 0.4 to 0.6 eV too large, while wide-gap BN's ionisation energy was 1.5 eV too small. Those tests were all without HSE06."}, "notes": ["The gap is called direct or indirect in the zone of the layer's magnetic cell.", "X lies along the layer's a, and Y along its b.", "The layer's gap and levels depend on the Hubbard U, and on the program: in our tests on three such layers, two programs' gaps differed by 0.03 to 0.5 eV.", "The layer's values leave out spin–orbit coupling.", "The free layer keeps the order of spins that it has within the crystal, and no other was tried.", "The crystal's spins or orbitals distort it. The bulk structure given here averages that out, but the layer keeps it, and its strain and contacts are counted from the distorted crystal.", "The shortest contact between the crystal's layers is Br–Br.", "The layer was relaxed with about 14 Å of vacuum between its images, keeping its symmetry, and wasn't tested for distortions or unstable vibrations. Its cell is converged to about 0.3% by its stress, with any steps made between relaxations in fixed cells.", "The space group and the ground state are the bulk crystal's, as are the sizes of the errors in the later notes, though their warnings about the method hold for the layer too.", "The remaining notes are on the crystal's structure and ground state.", "A non-collinear magnetic order, of which none was calculated, may be lower.", "In our tests on oxides, the gap in r²SCAN with a U missed measured ones by 0.5 eV on average, and was about as often too wide as too narrow.", "r²SCAN+U+rVV10 can choose the wrong magnetic order, or give one to a crystal that really has none."], "caution": "Some of these results are doubtful; see the notes after them.", "values": {"exfoliation_energy_meV_per_Å2": 16.0, "exfoliation_energy_meV_per_atom": 34, "layer_band_gap_eV": 1.68, "layer_gap_is_direct": null, "layer_least_direct_gap_eV": 1.69, "layer_least_direct_gap_at": "Γ", "layer_band_gap_hse06_eV": 2.33, "layer_ionisation_energy_eV": 6.89, "layer_electron_affinity_eV": 5.21, "layer_magnetic_order": "antiferromagnetic", "layer_thickness_between_outermost_nuclei_Å": 5.51, "layer_strain_when_freed_percent": 0.0, "layer_spacing_in_the_crystal_Å": 8.4, "shortest_contact_between_layers_Å": 3.83}, "structure": {"free_layer": {"layer_group_in_its_standard_setting": "p2_1/m11", "cell": {"a": 3.41, "b": 7.557, "gamma": 90.0}, "columns": ["element", "x", "y", "height_Å", "moment_within_its_sphere_μB"], "atoms": [["Fe", 0.75, 0.1236, -0.889, -3.86], ["Fe", 0.75, 0.6236, -0.889, 3.86], ["Fe", 0.25, 0.3765, 0.889, 3.86], ["Fe", 0.25, 0.8764, 0.889, -3.86], ["O", 0.75, 0.3735, -0.347, 0.18], ["O", 0.75, 0.8735, -0.347, -0.18], ["O", 0.25, 0.1265, 0.347, -0.18], ["O", 0.25, 0.6265, 0.347, 0.18], ["Br", 0.25, 0.1226, -2.755, -0.19], ["Br", 0.25, 0.6226, -2.755, 0.19], ["Br", 0.75, 0.3774, 2.755, 0.19], ["Br", 0.75, 0.8774, 2.755, -0.19]], "relaxed_in": "r²SCAN+U+rVV10 (U = 2.5 eV on Fe)"}, "bulk_crystal": {"origin_choice": 2, "cell": {"a": 3.41, "b": 3.778, "c": 8.398}, "sites": [["Fe", "2a", 0.25, 0.25, 0.1057], ["O", "2b", 0.25, 0.75, 0.0414], ["Br", "2b", 0.25, 0.75, 0.6721]], "relaxed_in": "r²SCAN+U+rVV10 (U = 2.5 eV on Fe)", "starting_structure": "a calculated one from the Alexandria database"}}, "ground_state": {"method": "r²SCAN+U+rVV10", "program": "dft", "energy_above_hull_meV_per_atom": 16, "magnetic_order": "antiferromagnetic"}, "notes_on_the_results": {"notes": ["The layer's gap comes out indirect, with its valence top at Y and its conduction bottom at Γ, but by under 0.1 eV, too little for the method to settle.", "In HSE06, by the DFT code, at the same positions and without spin–orbit coupling, the layer's gap is 2.33 eV. The crystal's gap in HSE06 is 2.28 eV.", "The cell given is the layer's magnetic one, with 2 times the area of its chemical cell.", "Another pattern of opposed spins may be lower in the crystal.", "The remaining notes are on the crystal's structure and ground state.", "In rougher runs, whose k-points may differ, another magnetic order lies only 0.2 meV per Fe below the one that is given, and has a gap in r²SCAN+U+rVV10 that is about 0.4 eV wider.", "In its magnetic order, a distortion strains the crystal by up to 0.5%, which is averaged out in the structure that is given."]}, "run_times": {"this_property": ["r²SCAN+U+rVV10 single point, 3 runs (12 atoms, 84 k-points, spin-polarised): 5 to 15 s each on 16 vCPUs, summing to 25 s.", "r²SCAN+U+rVV10 single point, 2 runs (12 atoms, 21 k-points, spin-polarised, cell with vacuum): 11 to 28 s each on 4 vCPUs.", "r²SCAN+U+rVV10 relaxation in a fixed cell, 3 runs (12 atoms, 21 k-points, spin-polarised, cell with vacuum): from 7 s (3 steps) to 10 s (5 steps) on 16 vCPUs (AMD EPYC), summing to 26 s.", "r²SCAN+U+rVV10 single point with band energies, 2 runs (12 atoms, 21 k-points, spin-polarised, cell with vacuum): 13 s (bands at 37 k-points) and 62 s (bands at 52 k-points) on 16 vCPUs (AMD EPYC).", "HSE06 single point with band energies, 2 runs (12 atoms, spin-polarised): 23 s (36 k-points, bands at 5 k-points) and 2.4 min (18 k-points, bands at 6 k-points, cell with vacuum) on 16 vCPUs.", "Together these used 80 vCPU-minutes."]}}